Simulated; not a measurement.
{"formula": "ZrNbP", "space_group": "Pnma", "property": "plasma frequency and Fermi velocity", "method": {"name": "r²SCAN", "program": "The DFT code and BoltzTraP2 26.3.1", "known_error": "In our tests on 28 metals, its plasma frequencies missed the measured ones by 13% in the median and were mostly too high, most of all in the magnets Fe and FeSn, at 1.7 and 2.6 times the measured."}, "notes": ["BoltzTraP2 interpolated the bands from 1134 irreducible k-points. The sums over the Fermi surface are at 300 K, without spin–orbit coupling. The plasma frequency is Drude's, unscreened. All electrons are taken to have one mean free path λ, which isn't calculated. Correlations that make electrons heavier are left out."], "values": {"plasma_frequency_eV": 3.23, "rms_fermi_velocity_1e5_m_per_s": 3.89, "resistivity_times_mean_free_path_1e-16_ohm_m2": 19.8, "lowest_plasma_frequency_eV": 2.9, "highest_plasma_frequency_eV": 3.38, "resistivity_times_mean_free_path_along_best_axis_1e-16_ohm_m2": 17.9, "resistivity_times_mean_free_path_along_worst_axis_1e-16_ohm_m2": 23.3}, "structure": {"cell": {"a": 6.893, "b": 3.576, "c": 8.32}, "sites": [["Zr", "4c", 0.0358, 0.25, 0.1686], ["Nb", "4c", 0.1382, 0.25, 0.5597], ["P", "4c", 0.2605, 0.25, 0.858]], "relaxed_in": "r²SCAN", "starting_structure": "a measured one from the Crystallography Open Database"}, "ground_state": {"method": "r²SCAN", "program": "dft", "energy_above_hull_meV_per_atom": 0, "magnetic_order": "none"}, "notes_on_the_results": {"notes": ["The plasma frequency is 3.38 eV along c, 3.37 along a and 2.90 along b, with a root mean square of 3.23.", "The resistivity times λ is 17.9 × 10⁻¹⁶ Ω m² along a, 19.0 along c and 23.3 along b, with a harmonic mean of 19.8."]}, "run_times": {"this_property": ["r²SCAN single point with band energies, 7 runs (12 atoms, 216 k-points): from 5 s (bands at 75 k-points) to 45 s (bands at 320 k-points) on 16 vCPUs, summing to 2.7 min.", "BoltzTraP2, band interpolation and Boltzmann transport, 4 runs (12 atoms): from 3 s (6 bands, 75 irreducible k-points) to 8 s (7 bands, 1,134 irreducible k-points) on 4 vCPUs (Intel Xeon), summing to 18 s.", "Together these used 44 vCPU-minutes."]}}